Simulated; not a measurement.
{"step": "CNH* → NH* + C*", "face": "RhAl(110)", "about": "Part of a network of reactions for the thermal atomic layer deposition of RhAl on itself. The slab was cut from the crystal at rev-vdW-DF2's lattice (a = 2.990 Å), and is 6.4 Å thick, with its lowest 50% of atoms held and Al and Rh outermost. In rev-vdW-DF2 it had the lowest surface energy of 8 endings of 5 low-index faces that aren't polar, each in its smallest cell, at chemical potentials midway between those of the film's equilibria with its two neighbouring solids. In rev-vdW-DF2's tests of this slab with Cl, CO and an adatom, a finer k-mesh than the energies' moved an energy of adsorption by up to 0.04 eV (2.3%), a wider cell (where the site was the same) by 0.009 eV (0.5%), and more held layers by 0.06 eV (3.7%), where the percentages are of those energies' mean size.", "method": "Plane-wave PAW DFT in our DFT code. rev-vdW-DF2 made the structures and vibrations, from starts that learned potentials proposed, and r²SCAN+rVV10, optB88-vdW and RPBE are single points on those structures. optB88-vdW is close kin to rev-vdW-DF2, so their agreement shows little, and RPBE has no dispersion, so it binds large fragments too weakly. A star marks what is adsorbed. Each fragment is alone in its cell on a clean face, where a film that grows is crowded and rough. Energies are electronic, with no zero-point energy unless they say so. The slab is Al32Rh32, with its lowest 32 atoms held, in a cell of 1.01 nm² by 22.5 Å, with a dipole correction. Its k-mesh is 2×2 shifted for structures and 3×3 for energies, which are extrapolated from a Gaussian smearing of 0.2 eV. Each energy had a search for lower electronic states. rev-vdW-DF2's also tested for a magnet, and the other methods have spin only where it found one. Wavenumbers are with the slab held still, so by the reduced mass the stretch of a bond to one of its atoms is too low, by up to about half where that atom is much the lighter. Reactants and products are each at their lowest found, and apart, from runs that aren't among those timed here. Atoms count as bonded within 1.22 times the sum of their covalent radii plus 0.1 Å, and hollows of different stacking aren't told apart.", "search": "The learned potential PET-MAD began 18 scans and 40 guesses with the bonds half made, and refined the lowest, which it also tried at 24 other places. Another learned potential climbed from 32 copies of the lowest tops. DFT tried 2 of the lowest paths, and a lower one may exist. Moves between sites and conformers are taken to be faster than the step. One calculator jumped between all these structures, which is the likely cause of any warning on its trajectory's energy.", "known_errors": ["Against 15 barriers of small molecules on Ru, Rh, Ir and NiAl, derived from measurements (three are those of functionals that match molecular beams, one of them RPBE), the mean absolute error was 0.41 eV (46% of the mean size) in rev-vdW-DF2, 0.50 (55%) in r²SCAN+rVV10, 0.35 (39%) in optB88-vdW and 0.16 (18%) in RPBE. On average rev-vdW-DF2 put the 7 from the gas 0.56 eV (77%) too low, the 5 splittings on the surface 0.29 eV (31%) too low and the 3 recombinations 0.28 eV (22%) too high. In rev-vdW-DF2, 29 differences between them of over 0.2 eV (0.87 on average) were 58% off, and 86% had the right sign. So rev-vdW-DF2 missed our pass mark (0.2 eV and 25%, with differences under 50% off and 85% right in sign). RPBE met it. Trends between faces are barely tested. No measured case had a halogen, a precursor or a large ligand, or was on Mo or a silicide.", "A random 162 steps were searched again on PET-MAD alone, about three times as hard and from another seed. In rev-vdW-DF2 its top was over 0.1 eV lower (about 14% of a typical barrier) in 24, and that much higher in 11. Only 10 of the lower ones were converged saddles that lead to the products, and those were at most 0.5 eV lower.", "As a test of the program alone, VASP made r²SCAN+rVV10 single points on the same structures for 1099 steps of smaller fragments without spin. Its barriers differed from our DFT code's by a mean 0.004 eV (0.6% of their mean size), and by at most 0.03."], "outcome": "The top is a saddle that was converged on DFT's forces, with a negative curvature along its mode. DFT relaxations from its two sides gave the structures before and after it. Those could stop at 0.05 eV/Å, so either may be a shelf and no true minimum.", "top_above_the_reactants_eV": {"rev-vdW-DF2": 1.89, "r²SCAN+rVV10": 1.97, "optB88-vdW": 1.92, "RPBE": 2.25, "range": "0.36 eV, 18% of their mean size (0.08 eV without RPBE)"}, "reaction_energy_eV": {"rev-vdW-DF2": 0.75, "r²SCAN+rVV10": 0.67, "optB88-vdW": 0.65, "RPBE": 1.27, "range": "0.62 eV, 74% of their mean size (0.10 eV without RPBE)", "signs": "agree"}, "rates": {"about": "By transition-state theory, at kT/h over the highest in free energy of the top and the two sides, with no tunnelling, diffusion or count of equivalent paths. Where two fragments meet, a constant is per site, and is to be multiplied by both coverages. The adsorbate's atoms vibrate harmonically on a rigid slab, with imaginary modes and those under 50 cm⁻¹ raised to that, which understates the entropy of what is loosely bound.", "°C": [200, 300, 400], "forward": {"rev-vdW-DF2_zero_point_change_to_the_top_eV": -0.02, "rev-vdW-DF2_prefactor_over_the_top_at_300_°C_per_s": "9.6e+10", "log10_rate_constant_per_s": {"rev-vdW-DF2": [-8.9, -5.5, -3.1], "r²SCAN+rVV10": [-9.8, -6.2, -3.7], "optB88-vdW": [-9.2, -5.8, -3.3], "RPBE": [-12.8, -8.7, -5.8], "range": [3.9, 3.2, 2.7], "range_without_RPBE": [0.9, 0.7, 0.6]}}, "backward": {"rev-vdW-DF2_zero_point_change_to_the_top_eV": -0.03, "rev-vdW-DF2_prefactor_over_the_top_at_300_°C_per_s": "4.6e+12", "log10_rate_constant_per_s": {"rev-vdW-DF2": [0.7, 2.8, 4.3], "r²SCAN+rVV10": [-0.9, 1.5, 3.2], "optB88-vdW": [-0.6, 1.8, 3.4], "RPBE": [2.5, 4.3, 5.6], "range": [3.4, 2.8, 2.4], "range_without_RPBE": [1.6, 1.3, 1.1]}}}, "in_rev-vdW-DF2": {"apart": {"CNH*": "C to 1 Rh", "C*": "C to 2 Al and 2 Rh", "NH*": "N to 2 Al and 1 Rh"}, "along_the_path": {"before": {"eV_against_the_top_on_the_structures_mesh": -1.38, "parting_C1–N2_Å": 1.31, "bonded": "C to 1 Al and 2 Rh; N to 1 Al and 1 Rh"}, "top": {"eV_against_the_top_on_the_structures_mesh": 0.0, "parting_C1–N2_Å": 1.91, "bonded": "C to 1 Al and 2 Rh; N to 2 Al and 1 Rh"}, "after": {"eV_against_the_top_on_the_structures_mesh": -1.03, "parting_C1–N2_Å": 3.34, "bonded": "C to 1 Al and 2 Rh; N to 2 Al and 1 Rh"}}, "at_the_top": {"bonds_to_the_slab_Å": {"C1–Rh(s)": [1.89, 1.94], "C1–Al(s)": [2.43], "N2–Al(s)": [1.92, 2.06], "N2–Rh(s)": [2.24]}, "own_bonds_Å": {"N2–H3": 1.03}, "bader_charge_e": -1.49, "bader_charges_e": {"C1": -0.43, "N2": -1.45, "H3": 0.39}, "work_function_eV": {"clean": 5.05, "with_it": 4.75}, "d_band_centre_of_the_bonded_atoms_when_clean_eV": -1.61, "largest_move_of_a_slab_atom_Å": 0.24, "wavenumbers_cm-1": "455i 230 343 464 509 516 802 833 3382", "structure_Å": "C1 0.00 0.00 1.13; N2 0.44 -1.85 1.26; H3 0.30 -1.95 2.27; Al(s) 1.83 -1.22 0.10; Rh(s) 0.74 1.24 -0.09; Rh(s) -1.12 -1.00 -0.10; Al(s) 0.00 -3.48 0.07"}}, "run_times": ["a search for a fragment's poses with the learned potential PET-MAD (67 atoms): 107 s on 16 vCPUs (AMD EPYC).", "a search for a step's saddles with the learned potential PET-MAD (67 atoms): 513 s on 16 vCPUs (AMD EPYC).", "rev-vdW-DF2 search for a saddle and its ends in our DFT code, with the learned potential PET-MAD choosing the steps (67 atoms): 312 s on 16 vCPUs (AMD EPYC).", "rev-vdW-DF2 relaxation of a slab in our DFT code (64 atoms): 21 s on 16 vCPUs (AMD EPYC).", "rev-vdW-DF2 single point on a slab in our DFT code, with a search for lower electronic states, 3 runs (64 to 67 atoms): 12 to 163 s each on 16 vCPUs (AMD EPYC).", "r²SCAN+rVV10 single point on a slab in our DFT code, with a search for lower electronic states, 2 runs (64 to 67 atoms): 55 to 137 s each on 16 vCPUs (AMD EPYC, Intel Xeon).", "optB88-vdW single point on a slab in our DFT code, with a search for lower electronic states, 2 runs (64 to 67 atoms): 19 to 26 s each on 16 vCPUs (AMD EPYC).", "RPBE single point on a slab in our DFT code, with a search for lower electronic states, 2 runs (64 to 67 atoms): 16 to 33 s each on 16 vCPUs (AMD EPYC).", "searches for saddles and their ends with a learned potential, and not DFT (67 atoms): 17 s on one shared H100.", "rev-vdW-DF2 force constants of an adsorbate by finite differences in our DFT code (67 atoms): 263 s on 16 vCPUs (AMD EPYC)."]}